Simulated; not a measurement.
{"formula": "Ba5Ag2Sn", "space_group": "I4/mcm", "property": "electric field gradients and quadrupole couplings", "method": {"name": "r²SCAN", "program": "dft", "known_error": "In our tests on 74 crystals, 83 quadrupole couplings of various elements lay typically 10% from the measured ones, and within 25% four times in five, though small ones can be far off."}, "notes": ["The gradients are for atoms at rest. Vzz is the tensor's principal value of largest size. A coupling is the size of eQVzz/h, for the isotope's tabulated quadrupole moment Q (Stone, IAEA, INDC(NDS)-0833, 2021). A site's number counts its element's sites in the structure's order.", "Spin–orbit coupling is left out, which can move the gradients at and beside Sn. In our tests it moved some heavy elements' by next to nothing, and Bi's in Bi₂Se₃ by over half."], "caution": "Some of these results are doubtful; see the notes after them.", "values": {"sites": {"Ba1": {"Vzz_1e21_V_per_m2": -3.56, "asymmetry": 0.0, "Vzz_axis": "along c", "isotope": "137Ba", "quadrupole_coupling_size_MHz": 20.3, "highest_NQR_line_MHz": 10.2}, "Ba2": {"Vzz_1e21_V_per_m2": -5.19, "asymmetry": 0.72, "Vzz_axis": "at right angles to c", "isotope": "137Ba", "quadrupole_coupling_size_MHz": 29.6, "highest_NQR_line_MHz": 16.0}, "Ag": {"Vzz_1e21_V_per_m2": -6.52, "asymmetry": 0.84}, "Sn": {"Vzz_1e21_V_per_m2": 0.67, "asymmetry": 0.0}}}, "structure": {"cell": {"a": 9.062, "c": 16.022}, "sites": [["Ba", "4c", 0, 0, 0], ["Ba", "16l", 0.1741, 0.6741, 0.1447], ["Ag", "8h", 0.3875, 0.8875, 0], ["Sn", "4a", 0, 0, 0.25]], "relaxed_in": "r²SCAN", "starting_structure": "a calculated one from the Alexandria database"}, "ground_state": {"method": "r²SCAN", "program": "dft", "energy_above_hull_meV_per_atom": 33, "magnetic_order": "none"}, "notes_on_the_results": {"notes": ["At Ag and Sn, a coarser mesh of k-points may change the gradient by up to a quarter, or by 0.04 × 10²¹ V/m² where it is small.", "Where the asymmetry is near 1, Vzz's sign and axis say little."]}, "run_times": {"this_property": ["r²SCAN single point with electric field gradients, 2 runs (16 atoms): 20 s (147 k-points) and 27 s (288 k-points) on 16 vCPUs (Intel Xeon)."]}}